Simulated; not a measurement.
{"formula": "LaCoAs2", "space_group": "P4/nmm", "property": "magnetic moments under pressure", "method": {"name": "r²SCAN, from cells of slightly less and more volume with the shape and atoms relaxed, at 0 K", "program": "dft", "known_error": "In our tests of r²SCAN on three strongly magnetic metals, the net moment's fall with pressure was within 12% of the measured one in two of them, but three times too small in YFe₂, and in 29 crystals whose d ln m/d ln V was 1 or more, another meta-GGA found no magnetic order in half, and typically differed by a factor of two in the rest."}, "notes": ["The remaining notes are on the crystal's structure and ground state.", "r²SCAN puts the magnetic metals Cr, Fe and Co too low in energy beside many of their compounds, so one that has been made can seem unstable, most of all where that element is among its competing phases.", "r²SCAN can give a metal moments that are too large, or that the real one lacks, and can choose the wrong order."], "caution": "Some of these results are doubtful; see the notes after them.", "values": {"log_moment_slope_with_log_volume": 2.7, "hydrostatic_bulk_modulus_GPa": 90.8}, "structure": {"origin_choice": 2, "cell": {"a": 3.975, "c": 10.269}, "sites": [["La", "2c", 0.25, 0.25, 0.2613], ["Co", "2a", 0.75, 0.25, 0], ["As", "2b", 0.75, 0.25, 0.5], ["As", "2c", 0.25, 0.25, 0.8766]], "relaxed_in": "r²SCAN", "starting_structure": "a calculated one from the Alexandria database"}, "ground_state": {"method": "r²SCAN", "program": "dft", "energy_above_hull_meV_per_atom": 111, "magnetic_order": "antiferromagnetic"}, "notes_on_the_results": {"notes": ["With 2% less and more volume (steps of 0.02 in ln V), and the shape and atoms relaxed, in the same magnetic order, the pressure changes by +1.90 and −1.73 GPa, which is a bulk modulus of 90.8 GPa. Each 1% of volume changes a by 0.37% and c by 0.25%.", "The integral of the spin density's size, which is 0.32 μB per atom, changes by −5.50% when squeezed and by +5.29% when stretched, so d ln m/d ln V is 2.70.", "Its elastic constants didn't settle whether the structure is mechanically stable, and these results are for it with its symmetry kept.", "The remaining notes are on the crystal's structure and ground state.", "In its magnetic order, a distortion strains the crystal by up to 0.9%, which is averaged out in the structure that is given."]}, "run_times": {"this_property": ["r²SCAN relaxation in a fixed cell, 6 runs (32 atoms, 140 k-points, spin-polarised): from 73 s (1 step) to 3.5 min (4 steps) on 16 vCPUs (AMD EPYC), summing to 13 min."]}}